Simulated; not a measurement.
{"formula": "Rb2PtCl6", "space_group": "Fm-3m", "property": "point defect", "of": {"defect": "interstitial H"}, "method": {"name": "DD-RSH-CAM supercell at one k-point, with the atoms held where r²SCAN+rVV10 left them after a search in PBEsol, and corrected for its size", "program": "VASP 6.6.1, with our DFT code for the band gap and the permittivities, and pydefect 0.10.1 for the correction"}, "notes": ["Charges from +1 to −1 were calculated, in a supercell of 54 atoms whose images lie 12.0 Å apart. There, at one mean-value k-point, away from Γ, VASP relaxed eleven defect structures with PBEsol, and then, with r²SCAN+rVV10, the best at each charge that the defect held. A relaxation stops, often at its first step in the second functional, once it is predicted to gain under 4 meV more in the first or 8 meV in the second, and that gain is counted. One that runs out of steps may have up to 50 meV left. The size correction (after Kumagai and Oba) uses a static permittivity of 5.4.", "Only its likeliest places were calculated, so a lower one may have been missed. Only the nearest neighbours are listed, so longer bonds may be left out.", "The remaining notes are on the crystal's structure and ground state.", "In our tests on compounds of Rh, Ir, Pd, Pt or Au with oxygen or a halogen, the gap in r²SCAN+rVV10 was typically 30 to 50% narrower than HSE06's, which may itself be too wide.", "With spin–orbit coupling a gap in r²SCAN+rVV10 is usually too narrow, so it needn't be nearer the real one than the gap without."], "caution": "Some of these results are doubtful; see the notes after them.", "structure": {"cell": {"a": 9.824}, "sites": [["Rb", "8c", 0.25, 0.25, 0.25], ["Pt", "4a", 0, 0, 0], ["Cl", "24e", 0.2374, 0, 0]], "relaxed_in": "r²SCAN+rVV10", "starting_structure": "a measured one from the Crystallography Open Database"}, "values": {"host_band_gap_eV": 4.88, "stable_charges": [1, 0, -1], "transition_levels": [{"charges": "+1/0", "above_valence_band_eV": 2.7, "below_conduction_band_eV": 2.18}, {"charges": "0/-1", "above_valence_band_eV": 3.89, "below_conduction_band_eV": 0.99}]}, "ground_state": {"method": "r²SCAN+rVV10", "program": "our DFT code", "energy_above_hull_meV_per_atom": 0, "magnetic_order": "none"}, "notes_on_the_results": {"notes": ["VASP then ran DD-RSH-CAM on four of the defect's structures and on the perfect cell, with the atoms held. Those are the states that were stable in r²SCAN or might become so, and the hybrid hasn't tested any other charge. The valence-band top is the perfect cell's highest level, moved by r²SCAN's step from its k-point to the true top, and the gap of 4.9 eV is DD-RSH-CAM's by our DFT code. These values leave out spin–orbit coupling, which narrows the ground state's gap by 0.14 eV. DD-RSH-CAM's share of exact exchange falls from 100% at short range to 31% at long range, which is the inverse of the crystal's electronic permittivity, and is half way between at 0.4 Å. Where a band edge is made of d levels whose shell isn't full, DD-RSH-CAM's gap can be far too wide: by 1 to 3 eV in the monoxides from MnO to NiO (Liu et al., 2020, J. Phys.: Condens. Matter 32, 015502). In our tests it is 0.7 eV too wide in TiO₂, whose shell is empty, and in LiCoO₂, whose cobalt has no moment, it is 6.5 eV where HSE06 gives 4.2.", "As the Fermi level rises through the gap, the defect's charge goes from +1 to 0, then −1. (+1/0) lies 2.70 eV above the valence-band top and 2.18 eV below the conduction-band bottom. (0/−1) lies 3.89 eV above the valence-band top and 0.99 eV below the conduction-band bottom.", "Counting from the valence-band top, the study from r²SCAN+rVV10's energies, in HSE06's gap of 3.2 eV, has (+1/0) at 1.36 eV; (0/−1) unsettled at 2.87 eV. That puts (+1/0) 1.79 eV below HSE06's conduction-band bottom. That study's energy at a charge of 0 isn't plain r²SCAN's, whose self-interaction tends to spread a carrier. The trapped electron's energy is taken from its orbital, as calculated in the same structure without that carrier.", "At a charge of +1, it has 1 Cl at 1.44 Å. At a charge of 0, with one unpaired electron and 67% of the atoms' spin on one Pt, it has 1 Cl at 1.34 Å. At a charge of −1, it has 1 Pt at 1.60 Å and 1 Cl at 1.63 Å, and one Cl atom has moved 0.8 Å away from it.", "With self-interaction taken out, the study in r²SCAN traps an electron 1.79 eV from the conduction-band bottom, at a charge of 0. Methods can differ by half an eV or more on such a carrier, even on one structure.", "In the study in r²SCAN, the last electron at a charge of −1 is bound hardly more deeply, if at all, than one that traps itself in the perfect crystal, which gains 0.26 eV with its self-interaction avoided. So it may belong or pass to the host, and that charge may not be stable."], "on_the_method": {"known_error": "This sort of defect wasn't checked systematically, but donors' levels deeper than 0.1 eV were 0.4 eV from measured ones on average, and anion vacancies' 0.2 eV."}}, "run_times": {"this_property": ["Our DFT code, r²SCAN DFPT permittivity and Born charges with their ground state (9 atoms, 4×4×4 k-mesh, further k-points of its own for the field's response): 17 s on 4 vCPUs (AMD EPYC).", "Our DFT code, RPA@r²SCAN dielectric matrix at one q-point with its ground state (9 atoms, 4 k-points, 989 empty bands, 150 eV screening cutoff): 12 s on 16 vCPUs (Intel Xeon).", "Our DFT code, DD-RSH-CAM single point (9 atoms, 4×4×4 k-mesh): 26 s on 16 vCPUs (AMD EPYC).", "Our DFT code, r²SCAN single point, 2 runs (9 atoms): 5 s (4×4×4 k-mesh) and 9 s (6×6×6 k-mesh) on 4 vCPUs (AMD EPYC).", "Our DFT code, r²SCAN single point with band energies, 2 runs (9 atoms, 4×4×4 k-mesh): 6 s (bands at 3 k-points) and 9 s (bands at 20 k-points) on 4 vCPUs (AMD EPYC).", "Our DFT code, HSE06 single point (9 atoms, 4×4×4 k-mesh): 18 s on 16 vCPUs (AMD EPYC).", "Our DFT code, r²SCAN single point with band energies (9 atoms, 5×5×5 k-mesh, bands at 4 k-points): 9 s on 4 vCPUs (AMD EPYC).", "Our DFT code, r²SCAN DFPT Γ-point phonons, permittivity and Born charges with their ground state (9 atoms, 4×4×4 k-mesh, further k-points of its own for the field's response): 18 s on 16 vCPUs (AMD EPYC).", "pydefect, finite-size charge corrections, 18 runs: 2 to 3 s each on 4 vCPUs, summing to 39 s.", "Its runs, timed or not, include those on the perfect crystal, and the semilocal search for the defect's structures."]}}